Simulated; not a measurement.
{"formula": "NaVO3", "space_group": "C2/c", "property": "relaxed structure and ground state", "method": {"name": "PBE", "program": "dft", "in_general": "The crystal is relaxed with density functional theory in a plane-wave PAW code, using PBE, a GGA functional, with spin. DFT starts from a learned potential's guess (PET-MAD or PET-OMat) where that lies near the starting structure, and from the starting structure too where the guess goes far. A few collinear magnetic orders are tried wherever a moment survives, and the relaxation keeps the starting symmetry unless such an order lowers it. All this is at 0 K, for perfectly ordered crystals, without zero-point energy, spin–orbit coupling, a Hubbard U or long-range dispersion forces.", "caveats": ["It was published in Cc, but has C2/c within 0.1 Å."]}, "values": {"volume_Å3_per_atom": 14.86, "density_g_per_cm3": 2.73, "formation_energy_eV_per_atom": -2.332, "band_gap_eV": 3.22, "least_direct_gap_eV": 3.26, "magnetic_order": "none"}, "structure": {"cell": {"a": 10.823, "b": 9.809, "c": 5.964, "beta": 110.16}, "sites": [["Na", "4e", 0, 0.0926, 0.25], ["Na", "4e", 0, 0.7234, 0.25], ["V", "8f", 0.2073, 0.4132, 0.2251], ["O", "8f", 0.1293, 0.0983, 0.6708], ["O", "8f", 0.1404, 0.2604, 0.1766], ["O", "8f", 0.1509, 0.496, 0.9368]], "relaxed_in": "PBE", "starting_structure": "a measured one from the Crystallography Open Database", "before_relaxation": {"space_group": "Cc", "cell": {"a": 10.494, "b": 9.434, "c": 5.863, "beta": 108.8}, "sites": [["Na", "4a", 0, 0.088, 0], ["Na", "4a", 0, 0.295, 0.5], ["V", "4a", 0.2076, 0.4102, 0.9887], ["V", "4a", 0.2925, 0.0897, 0.5109], ["O", "4a", 0.127, 0.099, 0.414], ["O", "4a", 0.143, 0.252, 0.933], ["O", "4a", 0.147, 0.494, 0.213], ["O", "4a", 0.352, 0.008, 0.292], ["O", "4a", 0.356, 0.247, 0.574], ["O", "4a", 0.373, 0.399, 0.085]]}}, "measured": ["Measured at an unlisted temperature, in space group Cc: a = 10.494 Å, b = 9.434 Å, c = 5.863 Å and β = 108.80° (Ferroelectrics 9, 49, 1975; COD 1536810). The relaxed volume is 8.2% larger. The relaxed crystal is more symmetric than the measured one: its cell's shape differs by strains of up to 2.1%, and its atoms are displaced by up to 0.19 Å."], "notes_on_the_results": {"notes": ["Relaxed NaVO₃: space group C2/c, 20 atoms in the primitive cell, 14.86 Å³ per atom, 2.73 g/cm³", "The crystal began in space group Cc with 20 atoms in the primitive cell, and ended within 0.03 Å of this higher symmetry.", "Neighbours: Na1 has 6 O (2 at 2.38, 2 at 2.42 and 2 at 2.48 Å) [NaO₆ octahedron, angles 82 to 93°]. Na2 has 6 O (2 at 2.39, 2 at 2.48 and 2 at 2.70 Å). V has 4 O (1 at 1.65, 1 at 1.66 and 2 at 1.81 Å) [VO₄ tetrahedron, uneven bonds]. O1 has 1 V at 1.66 Å and 3 Na (1 at 2.39, 1 at 2.42 and 1 at 2.48 Å). O2 has 1 V at 1.65 Å and 2 Na at 2.38 and 2.48 Å. O3 has 2 V at 1.81 Å (143° apart) and 1 Na at 2.70 Å. The shortest Na–V distance is 3.24 Å, V–V 3.43 Å and Na–Na 3.49 Å.", "DFT ends in this structure both from the starting structure and from a learned potential's guess.", "Formation energy: −2.332 eV per atom, from bcc Na (space group Im-3m), bcc V (space group Im-3m) and O₂ molecules.", "Magnetism: no moments survive from a start with parallel spins.", "Band gap (PBE): 3.22 eV, indirect, from a point near k = (0.15, 0, −0.28) to the zone-boundary point k = (1, 0, 0). The least direct gap is 3.26 eV, at a point near k = (0.14, 0, −0.22). Here k is in the reciprocal axes of the conventional cell."]}, "run_times": {"this_calculation": ["PBE single point, 2 runs (20 atoms, 36 k-points, spin-polarised): 16 s each on 4 vCPUs (AMD EPYC).", "PBE relaxation, 2 runs (20 atoms): 14 s (30 k-points, 6 steps) and 23 s (36 k-points, 7 steps) on 4 vCPUs (AMD EPYC).", "PBE relaxation (20 atoms, 144 k-points, 2 steps): 8 s on 16 vCPUs (AMD EPYC).", "PBE single point with band energies (20 atoms, 36 k-points, bands at 89 k-points): 12 s on 16 vCPUs (AMD EPYC).", "PBE single point with band energies (20 atoms, 36 k-points, bands at 45 k-points): 15 s on 4 vCPUs (AMD EPYC).", "Together these used 11 vCPU-minutes."]}}